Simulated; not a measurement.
{"formula": "C10H14ClN5O4", "space_group": "P2_1/m", "property": "effective masses", "method": {"name": "r²SCAN+rVV10 without spin–orbit coupling or phonons, as the bare bands' conductivity masses, averaged over each edge's carriers at 300 K", "program": "The DFT code and BoltzTraP2 26.3.1"}, "notes": ["A carrier's mass is the harmonic mean over directions.", "The distance to the next band is the least at one k-point, among the states within 0.1 eV of the edge.", "A density-of-states mass gives the effective density of states at 300 K, and can lie under the conductivity mass where a band isn't parabolic.", "Values are capped at 50 mₑ. A heavier mass is only rough, and the interpolation's noise can make it far too light.", "Coordinates of k are in the reciprocal axes of the conventional cell.", "The remaining notes are on the crystal's structure and ground state.", "In a crystal of molecules, the gap in r²SCAN+rVV10 was typically 35 to 45% narrower than by G₀W₀ in our tests."], "caution": "Some of these results are doubtful; see the notes after them.", "values": {"electron_mass_mₑ": 12, "electron_masses_by_direction_mₑ": {"at 13° from [10−1]": 6.2, "at 5° from [101]": 11, "along b": "over 50"}, "electron_density_of_states_mass_mₑ": 8.1, "effective_density_of_conduction_states_at_300_K_per_cm3": 5.8e+20, "conduction_bottom_at": "zone-boundary point k = (0, 0, 0.5)", "distance_to_the_next_conduction_band_eV": 0.0, "hole_mass_mₑ": 18, "hole_masses_by_direction_mₑ": {"at 9° from the normal to the bc plane": 9.0, "at 9° from c": 18, "along b": "over 50"}, "hole_density_of_states_mass_mₑ": 12, "effective_density_of_valence_states_at_300_K_per_cm3": 1.1e+21, "valence_top_at": "zone-boundary point k = (0, 0.5, 0)", "distance_to_the_next_valence_band_eV": 0.0}, "structure": {"cell": {"a": 5.051, "b": 22.676, "c": 5.728, "beta": 109.98}, "sites": [["C", "4f", 0.0748, 0.0194, 0.4461], ["C", "4f", 0.2722, 0.0991, 0.3603], ["C", "4f", 0.2146, 0.6423, 0.1249], ["C", "4f", 0.3254, 0.0532, 0.2283], ["C", "4f", 0.327, 0.695, 0.0246], ["H", "2e", 0.7777, 0.25, 0.7357], ["H", "2e", 1.0115, 0.25, 1.029], ["H", "4f", 0.043, 0.1039, 0.6142], ["H", "4f", 0.2213, 0.539, 0.2109], ["H", "4f", 0.3263, 0.1455, 0.3671], ["H", "4f", 0.2772, 0.6916, 0.824], ["H", "4f", 0.4393, 0.0531, 0.0995], ["H", "4f", 0.4444, 0.197, 0.8873], ["O", "4f", 0.0455, 0.6521, 0.2376], ["O", "4f", 0.3045, 0.5925, 0.0886], ["N", "2e", 0.7984, 0.25, 0.9207], ["N", "4f", 0.116, 0.0772, 0.4936], ["N", "4f", 0.2011, 0.0041, 0.2836], ["Cl", "2e", 0.3396, 0.25, 0.3822]], "relaxed_in": "r²SCAN+rVV10", "starting_structure": "a measured one from the Crystallography Open Database"}, "ground_state": {"method": "r²SCAN+rVV10", "program": "dft", "energy_above_hull_meV_per_atom": 163, "magnetic_order": "none"}, "notes_on_the_results": {"notes": ["Electrons, whose edge lies at the zone-boundary point k = (0, 0, 0.5): 6.20 mₑ at 13° from [10−1], 10.8 at 5° from [101] and 6100 along b, with a harmonic mean of 11.8. Their density-of-states mass, with all bands and valleys, is 8.10 mₑ. Two bands meet at the edge, to within 5 meV.", "Holes, whose edge lies at the zone-boundary point k = (0, 0.5, 0): 9.01 mₑ at 9° from the normal to the bc plane, 18.4 at 9° from c and 270 along b, with a harmonic mean of 17.7. Their density-of-states mass, with all bands and valleys, is 12.1 mₑ. Two bands meet at the edge, to within 5 meV.", "HSE06 puts the valence top at Γ, so the holes' masses may differ from these.", "The remaining notes are on the crystal's structure and ground state.", "Its volume ends 7% smaller than in the measured structure from which it began. The calculation leaves out thermal and zero-point expansion."], "on_the_method": {"known_error": "We have no test on crystals of molecules or on bands as narrow as its electrons' and holes', whose masses depend strongly on the functional, and whose real carriers often hop as small polarons."}}, "run_times": {"this_property": ["r²SCAN+rVV10 single point with band energies, 5 runs (68 atoms, 20 k-points): from 11 s (bands at 1 k-point) to 3.2 min (bands at 320 k-points) on 16 vCPUs, summing to 4.8 min.", "BoltzTraP2, band interpolation and Boltzmann transport (68 atoms, 10 bands, 165 irreducible k-points): 3 s on 4 vCPUs (AMD EPYC).", "Together these used 78 vCPU-minutes."]}}